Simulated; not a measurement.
{"material": "amorphous Y₀.₉La₀.₁O₀.₉₁N₀.₃₉ on monolayer MoS₂", "family": "amorphous insulators on monolayer channels", "design": {"channel": "MoS2", "host": "Y", "guest": "La", "share": 0.1, "nitrogen": 0.3}, "what": "one cell of amorphous Y₀.₉La₀.₁O₀.₉₁N₀.₃₉", "formula": "La4Y39N17O39", "method": "Quenched from the melt with the learned potential PET-MAD, which also gave the vibrations, and relaxed with its cell in r²SCAN (our DFT code). The gap with vibrations is from one snapshot, so its difference from the gap at rest is noisy. A gap is at Γ. It passes over one filled level for every 20 anions, and up to as many empty ones that are spread over fewer than ten atoms. The optical permittivity is from r²SCAN in VASP.", "check_against_measurements": {"summary": "This method failed its check, against 20 barriers for holes by photoemission on MoS₂ and WS₂ of one or more layers. A change of insulator was 1.31 eV off (root mean square), where 0.5 was allowed and predicting no change gives 1.28. The values were 1.0 eV off, and the worst, one each of TiO₂ and ZnO, 2.5 eV. Three changes of channel on silica were 0.95 eV off, against 0.57. Six conduction edges by internal photoemission were from 0.4 eV too low to 1.4 eV too high. These figures are from before hydrogen was tethered to the anions in the melt. The channel's gap, which the barrier for electrons subtracts, is unchecked, as are the density, the permittivity and the bonds.", "properties": {}}, "caveats": ["By our own rule, a cell is partly crystallised if its cations' strongest Bragg peak is over half a perfect crystal's. Glassy ones have 0.15 to 0.4 of it, and some lie between.", "The hybrid's gaps of these glasses can miss those of real films by about 2 eV either way. Silica's is 9.9 eV against a measured 8.9 (Afanas'ev and Stesmans, 2000)."], "quench_ps": 13.8, "partly_crystallised": false, "density_g_cm3": 5.024, "optical_permittivity_zz": 4.749, "gap_ev": {"r2scan": 2.56, "hse06": 3.283, "dielectric_dependent_pbe0": 3.721, "dielectric_dependent_pbe0_with_vibrations": 3.581}, "cations": {"La": {"anions_around": 5.25, "median_bond_angstrom": 2.449}, "Y": {"anions_around": 5.692, "median_bond_angstrom": 2.309}}, "largest_force_left_ev_angstrom": 0.036, "structure_from_learned_potential": {"lattice_angstrom": [[11.745, 0.0, 0.0], [0.0, 11.745, 0.0], [0.0, 0.0, 11.745]], "sites_fractional": [["O", 0.551, 0.5314, 0.7646], ["Y", 0.2027, 0.0774, 0.7658], ["Y", 0.8875, 0.7897, 0.4334], ["Y", 0.4282, 0.3576, 0.7501], ["O", 0.3005, 0.3409, 0.6059], ["O", 0.1245, 0.4462, 0.0938], ["Y", 0.1759, 0.7949, 0.7353], ["Y", 0.6511, 0.9154, 0.5179], ["Y", 0.1858, 0.4836, 0.6715], ["Y", 0.295, 0.3592, 0.1369], ["O", 0.4375, 0.9674, 0.2267], ["N", 0.7361, 0.7381, 0.3282], ["Y", 0.0866, 0.8627, 0.2387], ["Y", 0.1257, 0.67, 0.4692], ["O", 0.6495, 0.9736, 0.3332], ["O", 0.6002, 0.8453, 0.8781], ["O", 0.9498, 0.6257, 0.5209], ["O", 0.3088, 0.7411, 0.8736], ["Y", 0.5494, 0.1167, 0.2544], ["N", 0.1043, 0.9273, 0.865], ["Y", 0.7471, 0.604, 0.1918], ["La", 0.8745, 0.4749, 0.9356], ["O", 0.1254, 0.4847, 0.4824], ["O", 0.0071, 0.2907, 0.399], ["N", 0.7071, 0.4283, 0.0405], ["Y", 0.9482, 0.2518, 0.7351], ["O", 0.9251, 0.1898, 0.1245], ["Y", 0.372, 0.7972, 0.5065], ["O", 0.2759, 0.9384, 0.6426], ["Y", 0.5613, 0.8189, 0.2483], ["N", 0.9725, 0.97, 0.3673], ["O", 0.0393, 0.8231, 0.6002], ["Y", 0.9338, 0.4352, 0.5077], ["O", 0.2081, 0.8393, 0.3924], ["Y", 0.7531, 0.957, 0.9232], ["N", 0.265, 0.668, 0.6074], ["N", 0.5172, 0.792, 0.6396], ["Y", 0.649, 0.6359, 0.4609], ["O", 0.7851, 0.3197, 0.8294], ["Y", 0.4071, 0.6492, 0.7398], ["N", 0.8958, 0.9335, 0.0645], ["Y", 0.4234, 0.1669, 0.561], ["Y", 0.6485, 0.3256, 0.4566], ["O", 0.1885, 0.2416, 0.2358], ["Y", 0.2847, 0.0782, 0.2446], ["N", 0.3079, 0.4979, 0.8152], ["La", 0.2182, 0.3182, 0.4264], ["O", 0.5516, 0.0403, 0.6123], ["O", 0.8908, 0.6356, 0.0624], ["La", 0.5449, 0.5252, 0.9756], ["O", 0.6745, 0.1692, 0.1254], ["N", 0.4817, 0.7064, 0.376], ["Y", 0.0332, 0.5928, 0.1719], ["N", 0.828, 0.2729, 0.5937], ["O", 0.3274, 0.4285, 0.2998], ["N", 0.7909, 0.5761, 0.7982], ["O", 0.1699, 0.9918, 0.1308], ["N", 0.5715, 0.2943, 0.6334], ["N", 0.6348, 0.4689, 0.3077], ["Y", 0.1393, 0.9839, 0.5018], ["N", 0.0531, 0.1088, 0.6323], ["N", 0.845, 0.8258, 0.8128], ["O", 0.5008, 0.2164, 0.3993], ["O", 0.3965, 0.1908, 0.137], ["O", 0.8971, 0.4557, 0.2291], ["Y", 0.6806, 0.7338, 0.7573], ["Y", 0.0145, 0.0752, 0.9896], ["Y", 0.6943, 0.1503, 0.6897], ["Y", 0.6683, 0.2468, 0.9561], ["N", 0.131, 0.7335, 0.0807], ["Y", 0.4856, 0.9488, 0.7722], ["Y", 0.7444, 0.3392, 0.2062], ["O", 0.7418, 0.4864, 0.5288], ["Y", 0.464, 0.551, 0.2617], ["O", 0.0031, 0.4321, 0.6929], ["Y", 0.9354, 0.9638, 0.713], ["O", 0.6125, 0.0894, 0.8561], ["Y", 0.2419, 0.8795, 0.9941], ["Y", 0.0214, 0.3106, 0.2112], ["O", 0.376, 0.5217, 0.0799], ["Y", 0.9718, 0.7826, 0.9609], ["N", 0.8777, 0.0936, 0.8449], ["O", 0.3617, 0.9872, 0.904], ["O", 0.2714, 0.1065, 0.4358], ["O", 0.0702, 0.6517, 0.8234], ["O", 0.7596, 0.2089, 0.35], ["O", 0.4949, 0.3189, 0.9276], ["Y", 0.38, 0.1611, 0.9489], ["O", 0.0162, 0.7067, 0.3157], ["O", 0.7924, 0.0167, 0.5836], ["O", 0.5777, 0.6607, 0.1342], ["Y", 0.9022, 0.1467, 0.4751], ["Y", 0.9255, 0.6655, 0.701], ["La", 0.8286, 0.0322, 0.2242], ["O", 0.7573, 0.7614, 0.5768], ["Y", 0.7054, 0.4325, 0.7009], ["O", 0.3738, 0.1663, 0.7524], ["O", 0.1895, 0.1741, 0.929], ["Y", 0.2273, 0.5892, 0.961]]}, "structure_after_r2scan": {"lattice_angstrom": [[11.725, 0.054, -0.192], [0.054, 11.729, 0.124], [-0.192, 0.124, 11.746]], "sites_fractional": [["O", 0.5542, 0.5313, 0.7671], ["Y", 0.2034, 0.076, 0.7624], ["Y", 0.884, 0.7937, 0.4292], ["Y", 0.4317, 0.3561, 0.7518], ["O", 0.3016, 0.34, 0.6062], ["O", 0.1174, 0.4451, 0.0906], ["Y", 0.1771, 0.7948, 0.7348], ["Y", 0.6485, 0.9185, 0.523], ["Y", 0.1891, 0.4821, 0.6678], ["Y", 0.291, 0.3598, 0.1411], ["O", 0.4374, 0.9701, 0.235], ["N", 0.7348, 0.7354, 0.3243], ["Y", 0.0779, 0.8675, 0.2301], ["Y", 0.1231, 0.6747, 0.4678], ["O", 0.6529, 0.9714, 0.3368], ["O", 0.6068, 0.8437, 0.8795], ["O", 0.9482, 0.628, 0.5178], ["O", 0.3111, 0.7385, 0.876], ["Y", 0.5505, 0.119, 0.2607], ["N", 0.1094, 0.9245, 0.8636], ["Y", 0.7464, 0.6066, 0.1903], ["La", 0.8749, 0.4713, 0.9421], ["O", 0.1239, 0.4881, 0.4782], ["O", 0.0038, 0.2917, 0.3972], ["N", 0.7045, 0.4271, 0.0364], ["Y", 0.9515, 0.25, 0.7348], ["O", 0.9244, 0.1896, 0.1163], ["Y", 0.3723, 0.7977, 0.5048], ["O", 0.2737, 0.9384, 0.6453], ["Y", 0.5611, 0.8204, 0.2479], ["N", 0.9696, 0.9746, 0.3633], ["O", 0.0396, 0.8239, 0.5975], ["Y", 0.9335, 0.4366, 0.5058], ["O", 0.2059, 0.8442, 0.3906], ["Y", 0.7607, 0.9536, 0.9216], ["N", 0.2664, 0.6692, 0.6067], ["N", 0.5168, 0.7941, 0.6417], ["Y", 0.6507, 0.638, 0.4601], ["O", 0.7889, 0.3142, 0.8308], ["Y", 0.4084, 0.6503, 0.7427], ["N", 0.9086, 0.9293, 0.0685], ["Y", 0.424, 0.1686, 0.5644], ["Y", 0.649, 0.3258, 0.4596], ["O", 0.1845, 0.2413, 0.2367], ["Y", 0.2833, 0.0769, 0.2494], ["N", 0.3105, 0.4969, 0.8152], ["La", 0.2145, 0.3196, 0.4258], ["O", 0.5534, 0.0416, 0.6178], ["O", 0.892, 0.6376, 0.0627], ["La", 0.5385, 0.5223, 0.9777], ["O", 0.6696, 0.1687, 0.1267], ["N", 0.4818, 0.7095, 0.3759], ["Y", 0.0356, 0.5931, 0.175], ["N", 0.8273, 0.2735, 0.5921], ["O", 0.3221, 0.4331, 0.3011], ["N", 0.7981, 0.5733, 0.797], ["O", 0.1738, 0.9913, 0.1263], ["N", 0.5723, 0.2957, 0.6373], ["N", 0.631, 0.4684, 0.3049], ["Y", 0.137, 0.985, 0.4998], ["N", 0.0517, 0.1081, 0.6297], ["N", 0.8466, 0.8245, 0.8098], ["O", 0.5021, 0.2153, 0.4043], ["O", 0.3915, 0.1922, 0.1422], ["O", 0.8929, 0.4561, 0.2253], ["Y", 0.6815, 0.732, 0.7591], ["Y", 0.0212, 0.0725, 0.9879], ["Y", 0.699, 0.1496, 0.6928], ["Y", 0.6683, 0.2447, 0.9559], ["N", 0.1338, 0.73, 0.0808], ["Y", 0.4875, 0.9532, 0.7788], ["Y", 0.7378, 0.3421, 0.2075], ["O", 0.741, 0.4875, 0.53], ["Y", 0.4594, 0.5552, 0.2609], ["O", 0.009, 0.428, 0.6866], ["Y", 0.9372, 0.9628, 0.7114], ["O", 0.6231, 0.0855, 0.8563], ["Y", 0.2484, 0.8745, 0.9974], ["Y", 0.0165, 0.3098, 0.2083], ["O", 0.371, 0.5198, 0.0808], ["Y", 0.9769, 0.7783, 0.9585], ["N", 0.8828, 0.0886, 0.8405], ["O", 0.3684, 0.9873, 0.9151], ["O", 0.271, 0.108, 0.4394], ["O", 0.0724, 0.6525, 0.8237], ["O", 0.7535, 0.2099, 0.3491], ["O", 0.4932, 0.313, 0.9307], ["Y", 0.372, 0.1623, 0.954], ["O", 0.0123, 0.7117, 0.3117], ["O", 0.7927, 0.018, 0.5831], ["O", 0.5722, 0.6625, 0.1339], ["Y", 0.8993, 0.1472, 0.4741], ["Y", 0.9249, 0.6651, 0.6977], ["La", 0.8269, 0.0351, 0.2169], ["O", 0.7577, 0.7615, 0.575], ["Y", 0.7075, 0.4324, 0.7027], ["O", 0.3768, 0.1627, 0.7567], ["O", 0.1826, 0.1751, 0.921], ["Y", 0.2229, 0.5864, 0.9571]]}, "run_times": ["r²SCAN and HSE06 on the channel in our DFT code, 2 runs (3 to 12 atoms): 8 to 30 s each on 16 vCPUs (AMD EPYC, Intel Xeon).", "melt, quench and vibrations of the glass with PET-MAD, 6 runs (99 atoms): 1,767 to 1,987 s each on 4 vCPUs (AMD EPYC).", "r²SCAN relaxation of the glass in our DFT code, 6 runs (99 atoms): 132 to 660 s each on 16 vCPUs (AMD EPYC, Intel Xeon).", "levels of the glass in our DFT code, once with HSE06 and twice with dielectric-dependent PBE0, 6 runs (99 atoms): 228 to 455 s each on 16 vCPUs (AMD EPYC).", "melt and quench of the film with PET-MAD, 16 runs (122 atoms): 691 to 2,136 s each on 4 vCPUs (AMD EPYC, Intel Xeon).", "relaxation of the sheet on the film with PET-MAD and D3, 16 runs (158 atoms): 229 to 1,014 s each on 4 vCPUs (AMD EPYC, Intel Xeon).", "r²SCAN+rVV10 relaxation of the stack in our DFT code, 16 runs (158 atoms): 66 to 253 s each on 16 vCPUs (AMD EPYC, Intel Xeon)."]}